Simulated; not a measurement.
{"formula": "TaNb3W2Mo6", "space_group": "Immm", "property": "orbital make-up of the electronic states", "method": {"name": "r²SCAN, with Löwdin's projections of the states", "program": "our DFT code", "known_error": "In our tests on 61 crystals, our DFT code and VASP agreed within 0.05 eV on a centre and 1 point on a share nine times in ten, but another choice of orbitals often changes a share by 10 to 60% of itself, and typically moves a centre by 0.1 eV, or by 0.3 for an early metal's d and 0.7 for a metal's p."}, "notes": ["Our DFT code projects the states on free atoms' orbitals, made orthogonal by Löwdin's method, and our own script averages over energy, so counts and shares are approximate.", "A shell's centre is the mean energy of the middle 80% of its filled states, over all its element's atoms, and its marks are the means around their 10% and 90% points. Its count includes its share of the bonds, so a formally empty shell has one too.", "Energies are from the Fermi level, and states are counted down to −17 eV. A shell may have gaps between its marks, so its centre is a mean and needn't be a level. Weight in a distant band can pull a mark far out, and the centre too.", "Densities of states are of both spins, and are converged to about 5%, except beside narrow peaks and in dips. Those at the Fermi level are averaged over about 0.1 eV, so beside a steep edge they take in its tail.", "The rest of the states lies in shells that aren't named, such as most elements' outer s, or in no orbital, as between the atoms. Most metals' empty p shells aren't projected on, so their neighbours' counts and shares take in part of that weight.", "These states are calculated without spin–orbit coupling, which would split Ta 5d and W 5d."], "values": {"filled_shells": {"Ta 5d": {"electrons_per_atom": 3.9, "centre_eV": -2.17, "lower_mark_eV": -4.1, "upper_mark_eV": -0.6}, "Nb 4d": {"electrons_per_atom": 4.2, "centre_eV": -2.31, "lower_mark_eV": -4.3, "upper_mark_eV": -0.7}, "W 5d": {"electrons_per_atom": 4.9, "centre_eV": -2.47, "lower_mark_eV": -4.2, "upper_mark_eV": -0.8}, "Mo 4d": {"electrons_per_atom": 5.2, "centre_eV": -2.42, "lower_mark_eV": -4.2, "upper_mark_eV": -0.8}}, "states_at_the_fermi_level_per_eV_per_atom": 0.45, "mean_states_per_eV_per_atom_in_ranges_from_the_fermi_level": {"−1.5 to 0 eV": 1.07, "−0.3 to 0 eV": 0.5, "0 to 0.3 eV": 0.41, "0 to 1.5 eV": 0.6}, "shares_at_the_fermi_level_percent": {"Mo 4d": 45, "Nb 4d": 18, "W 5d": 10, "Ta 5d": 6, "the rest": 20}, "states_at_the_fermi_level_per_eV_per_atom_of_its_element": {"Ta 5d": 0.34, "Nb 4d": 0.34, "W 5d": 0.28, "Mo 4d": 0.4}}, "structure": {"cell": {"a": 4.552, "b": 8.986, "c": 9.601}, "sites": [["Ta", "2a", 0, 0, 0], ["Nb", "2d", 0.5, 0, 0.5], ["Nb", "4j", 0.5, 0, 0.1693], ["W", "4i", 0, 0, 0.3333], ["Mo", "4h", 0, 0.2472, 0.5], ["Mo", "8l", 0, 0.2493, 0.1676]], "relaxed_in": "r²SCAN", "starting_structure": "a calculated one from the Alexandria database"}, "ground_state": {"method": "r²SCAN", "program": "our DFT code", "energy_above_hull_meV_per_atom": 51, "magnetic_order": "none"}, "notes_on_the_results": {"notes": ["Within 1.5 eV of the Fermi level the density of states, per eV and atom and averaged over about 0.1 eV, is highest (1.67) at −1.25 eV. It stays above half of that from −2.88 to −0.53 eV, which reaches beyond those 1.5 eV. Within 1.5 eV of the Fermi level it is lowest (0.40) at +0.20 eV."]}, "run_times": {"this_property": ["Our DFT code, r²SCAN single point with density of states (12 atoms, 9×9×9 k-mesh, 16×16×16 k-mesh for the density of states): 68 s on 16 vCPUs (AMD EPYC)."]}}